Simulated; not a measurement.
{"formula": "Tb2Pd2Pb", "space_group": "P4/mbm", "property": "vacancy", "of": {"defect": "Pd vacancy", "charge": 0}, "method": {"name": "r²SCAN supercell, relaxed in a fixed cell", "program": "our DFT code", "known_error": "In 25 pure metals the vacancy's energy was 0.3 eV from the measured one on average and up to 1.1 eV off; no alloy or metallic compound was checked, and of magnetic compounds only two oxides, whose O vacancies were 0.3 and 0.9 eV too high."}, "notes": ["It is in a supercell of 60 atoms that repeats every 11.1 Å.", "The 4f electrons of Tb are held in the core, so their moments are left out, and their number can't change beside a vacancy.", "In the compound the chemical potential of Pd is at most its element's, and wherever it is lower, the vacancy costs less by as much.", "The values leave out spin–orbit coupling.", "The remaining notes are on the crystal's structure and ground state.", "Tb is calculated as trivalent, with its 4f electrons held in the core, so their moment and levels are left out. Its PAW file is pslibrary's, regenerated with an added f projector that was set by agreement with VASP.", "The ground state's values with spin–orbit coupling are our DFT code's without it, plus the changes that VASP finds in r²SCAN, since our DFT code can't add it with our PAW files that hold 4f electrons in the core."], "structure": {"cell": {"a": 7.827, "c": 3.659}, "sites": [["Tb", "4g", 0.1731, 0.6731, 0], ["Pd", "4h", 0.3751, 0.8751, 0.5], ["Pb", "2b", 0, 0, 0.5]], "relaxed_in": "r²SCAN", "starting_structure": "a measured one from the Crystallography Open Database"}, "values": {"formation_energy_with_its_atom_put_in_its_element_eV": 1.58, "the_same_with_no_atom_moved_eV": 1.66, "element_as": "fcc Pd (space group Fm-3m, ferromagnetic in r²SCAN, unlike the real metal; the moments lower that metal by about 10 meV per Pd atom)", "change_of_net_moment_without_4f_moments_muB": 0.0}, "ground_state": {"method": "r²SCAN", "program": "our DFT code", "energy_above_hull_meV_per_atom": 0, "magnetic_order_without_4f_moments": "none"}, "notes_on_the_results": {"notes": ["Relaxing moves the nearest atoms: 1 Pd by 0.17 Å inwards; 6 Tb by under 0.01 Å; 2 Pb by under 0.01 Å.", "A learned potential (PET-OMat) gave DFT its first guess, and found no other low minimum by pushing the atoms around this vacancy."]}, "run_times": {"this_property": ["The learned potential PET-OMat, relaxations of a supercell with a vacancy (59 atoms, 1 defect position): 26 s on 16 vCPUs (AMD EPYC).", "Our DFT code, r²SCAN relaxation in a fixed cell, 2 runs (16 k-points): 39 s (60 atoms, 3 steps) and 48 s (59 atoms, 4 steps) on 16 vCPUs (AMD EPYC).", "Our DFT code, r²SCAN single point, 5 runs: from 13 s (10 atoms, 882 k-points) to 3.7 min (59 atoms, 147 k-points) on 16 vCPUs (AMD EPYC), summing to 7.0 min.", "Our DFT code, r²SCAN single point (10 atoms, 96 k-points): 10 s on 4 vCPUs (AMD EPYC).", "Together these used 2.4 vCPU-hours.", "Its runs, timed or not, include those on the perfect crystal, but not any shared ones behind its element's energy."]}}